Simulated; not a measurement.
{"formula": "Sr3TeO6", "space_group": "R-3", "property": "effective masses", "method": {"name": "r²SCAN without spin–orbit coupling or phonons, as the bare bands' conductivity masses, averaged over each edge's carriers at 300 K", "program": "The DFT code and BoltzTraP2 26.3.1", "known_error": "In our tests against HSE06 with spin–orbit coupling, r²SCAN's mean masses were 8% off for the electrons of 12 semiconductors and 13% off for the holes of nine, which were mostly too light."}, "notes": ["A carrier's mass is the harmonic mean over directions.", "The distance to the next band is the least at one k-point, among the states within 0.1 eV of the edge.", "Coordinates of k are in the reciprocal axes of the conventional cell.", "The remaining notes are on the crystal's structure and ground state.", "The gap in r²SCAN is typically 20 to 30% too narrow, by our tests."], "caution": "The crystal's structure or ground state is in some doubt; see the notes after the results.", "structure": {"cell": {"a": 6.047, "c": 14.208}, "sites": [["Sr", "3a", 0, 0, 0], ["Sr", "6c", 0, 0, 0.2613], ["Te", "3b", 0, 0, 0.5], ["O", "18f", 0.0506, 0.4372, 0.2457]], "relaxed_in": "r²SCAN", "starting_structure": "a calculated one from the Materials Project"}, "values": {"electron_mass_mₑ": 0.48, "electron_masses_by_direction_mₑ": {"in the ab plane": 0.48, "along c": 0.46}, "electron_density_of_states_mass_mₑ": 0.46, "effective_density_of_conduction_states_at_300_K_per_cm3": 7.9e+18, "conduction_bottom_at": "Γ", "distance_to_the_next_conduction_band_eV": 1.8, "hole_mass_mₑ": 2.8, "hole_masses_by_direction_mₑ": {"in the ab plane": 2.6, "along c": 3.1}, "hole_density_of_states_mass_mₑ": 5.8, "effective_density_of_valence_states_at_300_K_per_cm3": 3.5e+20, "valence_top_at": "zone-boundary point k = (0.5, 0, 0.5)", "distance_to_the_next_valence_band_eV": 0.14}, "ground_state": {"method": "r²SCAN", "program": "dft", "energy_above_hull_meV_per_atom": 20, "magnetic_order": "none"}, "notes_on_the_results": {"notes": ["The remaining notes are on the crystal's structure and ground state.", "The crystal's relaxation began in space group R3 with 10 atoms in the primitive cell, and ended within 0.03 Å of the higher symmetry of space group R-3.", "The crystal lies 20 meV per atom above another structure of this formula, a measured one (COD 8104520) in space group P-1."]}, "run_times": {"this_property": ["r²SCAN single point with band energies, 2 runs (10 atoms, 4×4×4 k-mesh): 10 s (bands at 15 k-points) and 15 s (bands at 60 k-points) on 4 vCPUs (Intel Xeon).", "r²SCAN single point with band energies, 4 runs (10 atoms, 4×4×4 k-mesh): from 5 s (bands at 297 k-points) to 7 s (bands at 320 k-points) on 16 vCPUs (AMD EPYC), summing to 23 s.", "BoltzTraP2, band interpolation and Boltzmann transport (10 atoms, 4 bands, 598 irreducible k-points): 44 s on 4 vCPUs (AMD EPYC).", "Together these used 11 vCPU-minutes."]}}